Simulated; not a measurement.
{"film": "amorphous In–Ga–Zn oxide (In:Ga:Zn = 10:1:1)", "defect": "an oxygen vacancy", "method": "Plane-wave PAW DFT in VASP 6.6.1, with the potentials In_d, Ga_d_GW, Zn, O and H, at 450 eV, in a periodic amorphous cell of about 72 metal atoms, made self-consistent at the one k-point (¼, ¼, ¼). Each run begins with a rough one in PBEsol, which in a charged cell gives a BRMIX warning, as it starts from neutral atoms. Every run is a single point at a structure that r²SCAN relaxed in our DFT code, in a cell that a learned potential had quenched. A defect's structure is a minimum from a search about one site. It needn't be the lowest there, nor its charge the stable one. The cell has one defect for about 100 O, and a uniform background cancels any charge. Its O are matched to the perfect film's by the least movement, which also names any vacant site, and a distance from the defect is from the nearest of that site and its H. r²SCAN and LAK are meta-GGAs, and HSE06 is a screened hybrid. A quadrupole coupling, as NMR sees it, is C_Q = eQV_zz/h, where V_zz is the largest principal value in size of the electric field gradient at the nucleus, with the atoms at rest and no spin. η is that tensor's asymmetry, from 0 to 1, and near 1 the sign of C_Q means little. Q is 2.85783 for ²H, −25.58 for ¹⁷O, 772 for ¹¹⁵In, 107 for ⁷¹Ga and 122 for ⁶⁷Zn, in mb (Pyykkö, Mol. Phys. 116, 1328, 2018), the last good to 8%. The cores are frozen, so their polarisation is left out. The atoms described are any H, any hydroxyl's O, the nearest metal to any H on metal and, where electrons are trapped, the nearby metal or pair of metals whose spheres gain most s electrons in r²SCAN. Beside an H, those must also match the metals that hold the electrons in our DFT code. If that leaves no O or no metal, the most changed one is added, which is that within 4 Å whose 1s level the defect moves most, up or down. In, Ga and Zn count as bonded to O within 2.65, 2.35 and 2.5 Å, and to H within 2.45, 2.2 and 2.25, and H to O within 1.3.", "film's_making": "The film is modelled by 7 cubic, periodic and stoichiometric cells of 177 atoms, with no surface and no hydrogen of their own. A learned potential cooled each from a melt, at 30 K/ps from 1,900 to 700 K, at no pressure. Most compositions were cooled more slowly, but those like this one then tend to crystallise. 1 more of this film's cells was dropped for beginning to crystallise. r²SCAN relaxed the cells to zero pressure, though a cube keeps a shear stress of about 1 GPa, and aged them: it put a vacancy (neutral, and +2) or a proton at each O, or a hydride beside each metal atom, relaxed, undid that and relaxed again, and kept any form that was over 0.04 eV lower with no O–O or metal–metal bond. A wider search can still find lower ones. A sputtered or ALD film isn't made so, and its structure may differ.", "known_errors": "Against PySCF's r²SCAN with all electrons in 11 small molecules, the gradients at In, Ga and Zn were on average 10 to 12% too small with the usual potentials, and 2 to 4% with semicore ones, which free the next s and p shells. With either they were about 4% too small at O, and 3% too large at H. In four cells of amorphous InGaZnO₄, semicore potentials raised In's by 10%, Ga's by 9% and Zn's by 4%. No value here is corrected for that. In five defects' cells with the usual potentials, a cutoff of 600 eV or four k-points moved an element's in r²SCAN by under 1% on average. No larger cell was tried, and no second code has repeated a film.", "lab_check": "Against seven measured couplings of Zn, Ga and O in crystalline oxides and hydroxides, r²SCAN's median miss was 20%, which misses our bar of 15%, LAK's 20% and HSE06's 18%. r²SCAN's were 20 to 26% too small at three Ga, 43% at the one Zn, and up to 17% too large at three O. With semicore potentials, which we tried afterwards, its median miss was 18%. We found none at In or H, or in a film.", "series": "Quadrupole couplings: oxygen vacancies in amorphous In–Ga–Zn oxide (In:Ga:Zn = 10:1:1)", "cell": {"name": "cell 5, site 95", "atoms_with_no_defect": "In60 Ga6 Zn6 O105", "side_Å": 13.35, "film's_density_g/cm³": 6.57}, "charge": "0", "metals_about_the_vacant_site_in_the_perfect_film": "In3Ga", "atoms_within_4_Å_of_the_defect_or_described_below,_by_their_numbers_in_this_cell,_xyz_in_Å": "the vacant site: 0.00 0.00 0.00; Ga 60: 0.82 0.98 -1.15; In 25: -1.48 -0.77 -0.98; In 58: -0.60 1.76 1.54; In 4: 1.01 -2.63 0.53; O 148: -0.61 -2.74 -0.73; O 168: 0.47 2.80 -0.88; O 115: 1.43 1.62 2.09; O 171: 2.72 1.09 -0.76; O 102: 2.34 -1.79 -0.81; O 170: -2.93 -0.46 0.74; O 72: -0.44 -2.27 2.07; O 91: -2.13 2.36 0.26; O 100: 0.93 0.77 -2.98; O 104: -1.20 0.37 3.06; O 82: 2.29 -1.42 1.99; O 150: -2.95 0.30 -1.90; In 50: 0.69 -1.03 3.31; In 38: 3.46 -0.53 0.47; In 31: -2.30 -1.42 2.51; O 118: -1.26 -1.42 -3.28; Zn 66: 2.94 2.30 0.86", "about_this_form": ["In r²SCAN this form's highest filled level lies 0.3 to 0.7 eV under the conduction edge. "], "nuclei": [{"nucleus": "¹⁷O of atom 115", "is": "the most changed O within 4 Å", "neighbours_(and_how_many_O_each_metal_has)": "Ga at 1.85 Å (4 O), Zn at 2.07 Å (5 O), In at 2.12 Å (4 O)", "from_the_defect_Å": 3.01, "in_the_perfect_film": "Ga at 1.84 Å (4 O), Zn at 2.07 Å (5 O), In at 2.14 Å (5 O)", "moved_from_there_Å": 0.08, "in_the_perfect_film_in_r²SCAN": {"C_Q_MHz": 3.66, "η": 0.95}, "C_Q_MHz": {"r²SCAN": -3.97, "LAK": -3.73, "HSE06": -4.16}, "η": {"r²SCAN": 0.87, "LAK": 0.85, "HSE06": 0.85}}, {"nucleus": "⁷¹Ga of atom 60", "is": "a metal with a share of the trapped electrons", "neighbours": "O at 1.84, 1.88 and 1.94 Å; nearest metal In at 2.90 Å", "from_the_defect_Å": 1.72, "in_the_perfect_film": "O at 1.81, 1.85, 1.86 and 1.87 Å; nearest metal In at 3.11 Å", "moved_from_there_Å": 0.2, "s_electrons_gained_in_r²SCAN": 0.08, "in_the_perfect_film_in_r²SCAN": {"C_Q_MHz": -8.8, "η": 0.77}, "C_Q_MHz": {"r²SCAN": 12.3, "LAK": 13.4, "HSE06": 12.9}, "η": {"r²SCAN": 0.43, "LAK": 0.53, "HSE06": 0.43}}, {"nucleus": "¹¹⁵In of atom 25", "is": "a metal with a share of the trapped electrons", "neighbours": "O at 2.04, 2.17, 2.27, 2.39 and 2.56 Å; nearest metal Ga at 2.90 Å", "from_the_defect_Å": 1.94, "in_the_perfect_film": "O at 2.02, 2.14, 2.20, 2.24, 2.29 and 2.36 Å; nearest metal In at 3.23 Å", "moved_from_there_Å": 0.29, "s_electrons_gained_in_r²SCAN": 0.06, "in_the_perfect_film_in_r²SCAN": {"C_Q_MHz": -312, "η": 0.32}, "C_Q_MHz": {"r²SCAN": -296, "LAK": -290, "HSE06": -311}, "η": {"r²SCAN": 0.31, "LAK": 0.38, "HSE06": 0.34}}], "other_atoms_within_4_Å": {"columns": "the atom (and its neighbours), its distance from the defect in Å, C_Q in MHz in the perfect film in r²SCAN, the same here in r²SCAN, LAK and HSE06, and η here in r²SCAN", "rows": ["In 58 (4 O, was 5 O) 2.42 213 223 221 234 0.87", "In 4 (5 O, was 6 O) 2.86 252 279 277 292 0.23", "O 148 (In4) 2.90 1.50 2.21 2.00 2.32 0.45", "O 168 (In2Ga) 2.98 -2.93 -2.97 -2.71 -3.14 0.93", "O 171 (In2GaZn) 3.03 3.13 3.13 2.95 3.29 0.74", "O 102 (In3) 3.05 4.29 4.10 3.80 4.37 0.70", "O 170 (In4) 3.06 1.54 2.01 1.87 2.07 0.14", "O 72 (In3, was In4) 3.11 2.82 3.30 3.06 3.52 0.86", "O 91 (In3) 3.19 5.57 5.97 5.51 6.27 0.22", "O 100 (In2Ga) 3.21 5.05 4.90 4.40 5.19 0.46", "O 104 (In4) 3.31 3.09 3.56 3.38 3.71 0.32", "O 82 (In4) 3.35 3.06 -2.51 -2.30 -2.67 0.96", "O 150 (In3) 3.52 5.03 5.25 4.81 5.52 0.17", "In 50 (5 O) 3.54 -326 -351 -349 -369 0.54", "In 38 (5 O) 3.54 -157 -151 -148 -162 0.78", "In 31 (5 O) 3.69 160 162 159 170 0.50", "O 118 (In4) 3.79 3.44 3.23 3.06 3.39 0.84", "Zn 66 (5 O) 3.84 14.2 15.3 15.7 15.3 0.26"]}, "run_times": ["r²SCAN ground state, with core levels and field gradients, in VASP, 2 runs (176 to 177 atoms): 831 to 845 s each on 16 vCPUs (AMD EPYC).", "LAK ground state, with core levels and field gradients, in VASP (176 atoms): 1,163 s on 16 vCPUs (AMD EPYC).", "HSE06 ground state, with core levels and field gradients, in VASP (176 atoms): 4,200 s on 16 vCPUs (Intel Xeon)."]}